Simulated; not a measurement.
{"formula": "La2Rh4PtSn3", "space_group": "P-4m2", "property": "Mössbauer parameters", "of": {"nucleus": "119Sn"}, "method": {"name": "r²SCAN", "program": "dft", "known_error": "In our tests its isomer shifts missed 27 measured ones by 0.12 mm/s on average, and its splittings were typically a quarter off, and too large for tin(II)."}, "notes": ["The parameters are for atoms at rest. Velocities are for the γ ray of 23.87 keV. The splitting has the sign of eQVzz, for the excited level's tabulated quadrupole moment Q of −132 mb (Stone, IAEA, INDC(NDS)-0833, 2021). A site's number counts its element's sites in the structure's order.", "The isomer shift is against CaSnO₃ or SnO₂, from the density at the nucleus by a straight line that is fitted to the measured shifts of 27 sites. How well it ranks similar crystals hasn't been tested.", "Spin–orbit coupling is left out, which can move the gradients at and beside Pt and Sn. In our tests it moved some heavy elements' by next to nothing, and Bi's in Bi₂Se₃ by over half."], "structure": {"cell": {"a": 4.341, "c": 11.225}, "sites": [["La", "2g", 0, 0.5, 0.2644], ["Rh", "1a", 0, 0, 0], ["Rh", "1b", 0.5, 0.5, 0], ["Rh", "2g", 0, 0.5, 0.6424], ["Pt", "1c", 0.5, 0.5, 0.5], ["Sn", "1d", 0, 0, 0.5], ["Sn", "2g", 0, 0.5, 0.8732]], "relaxed_in": "r²SCAN", "starting_structure": "a calculated one from the Alexandria database"}, "values": {"sites": {"Sn1": {"isomer_shift_mm_per_s": 1.81, "quadrupole_splitting_mm_per_s": 1.03, "Vzz_1e21_V_per_m2": -12.4, "asymmetry": 0, "Vzz_axis": "along c"}, "Sn2": {"isomer_shift_mm_per_s": 1.66, "quadrupole_splitting_mm_per_s": 0.64, "Vzz_1e21_V_per_m2": -7.75, "asymmetry": 0.11, "Vzz_axis": "along c (towards a neighbouring Rh)"}}, "mean_isomer_shift_mm_per_s": 1.71}, "ground_state": {"method": "r²SCAN", "program": "dft", "energy_above_hull_meV_per_atom": 98, "magnetic_order": "none"}, "notes_on_the_results": {"notes": ["By Löwdin's projections, Sn1's valence shell holds 1.40 s and 2.69 p electrons, of which the p orbital along the axis of Vzz holds 0.95 electrons, and the two across it 0.87 each on average; Sn2's valence shell holds 1.34 s and 2.80 p electrons, of which the p orbital along the axis of Vzz holds 0.97 electrons, and the two across it 0.92 each on average. These counts move charge from anions to cations, so they compare only between sites with like neighbours, and to about 0.03 electron. In our tests an imbalance of under 0.2 electron followed the gradient poorly. In a few test crystals an s electron was worth about +3.6 mm/s of shift, and a p electron −0.4."]}, "run_times": {"this_property": ["r²SCAN single point with electric field gradients (10 atoms, 1,960 k-points): 31 s on 16 vCPUs (AMD EPYC).", "r²SCAN single point with electric field gradients (10 atoms, 864 k-points): 84 s on 4 vCPUs (Intel Xeon).", "r²SCAN single point (10 atoms, 384 k-points): 79 s on 4 vCPUs (Intel Xeon).", "Together these used 19 vCPU-minutes."]}}